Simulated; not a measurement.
{"subject": "A step of wet etching: the Si–N bond of Si(NH₂)(OH)₂–N(SiH₃)₂, attacked in water by HF with H₃PO₄, with 3 further water molecules", "context": "The cluster is a free molecule that stands for one site of silicon nitride, with no lattice to hold it. The etchant is met in hot phosphoric acid with a fluoride. Clusters and etchants are crossed systematically, so this needn't be a workable etch, and one step's rate isn't a film's etch rate.", "cluster_smiles": "N[Si:1](O)(O)[N:2]([SiH3])[SiH3]", "etchant_smiles": "[FH:3].OP(O)(O)=O", "numbered_atoms": "1 is the centre, 2 leaves it, and 3 or an atom like it attacks. Protons on N, O, S and halogens are free to move, so the names are of the starting forms.", "total_charge": 0, "method": {"search": "A learned potential (OrbMol-v2), with a correction for the solvent that we fitted to DFT, searched at random for the complexes, intermediates and saddles, with protons passing directly or by way of the other molecules. It kept only paths on which the named etchant breaks the named bond, though a water may bind the centre too, and which leave the cluster's other bonds whole. So an attack by another of the molecules, on another bond or on a capping group may be faster. Most of that search ran on a quicker network that we taught to copy the potential, which then refined the lowest. All structures are closed shells, so no path by way of radicals, or of the solid's own electrons and holes, was searched.", "structures_and_vibrations": "B3LYP-D4 in PySCF, in a C-PCM continuum of water with SMD's radii (but at least 2 Å for metals), then converged the lowest candidates, followed each saddle downhill to both its ends by relaxations in short steps, and gave the vibrations, by differences of its forces. Its basis is def2-SVP on H to F, and def2-TZVP on heavier atoms without the main groups' f functions, with diffuse functions on N, chalcogens and halogens. Every structure, vibration and energy here is from DFT or beyond. ", "energies": "Final energies are single points by PySCF, in the def2-TZVPD basis with density fitting, in SMD's continuum of water at 25 °C, with SMD18's radii for Br and I and at least 2 Å for each metal. Elements past Kr have def2's scalar-relativistic core potentials, and there is no other relativity, no spin–orbit coupling and no counterpoise correction. The second continuum is C-PCM, with 1.2 times the van der Waals radii (1.32 Å for H, and at least 2.4 Å for metals) and no surface tensions. The values in a vacuum are on the same structures. There most ions with two or more negative charges don't bind their last electrons, which only the basis holds in. CCSD(T) is a composite estimate of its basis limit in a vacuum, with ωB97M-V's solvation energy added: Hartree–Fock in quadruple zeta, MP2's correlation extrapolated from triple and quadruple zeta (both by PySCF), and Psi4's DLPNO-CCSD(T) less its local MP2 in triple zeta, with its normal cut-offs, but for a tight one on pairs and looser ones on triples. The bases are jun-cc-pV(n+d)Z for H, B to F and Al to Cl, cc-pwCVnZ for the d block, and aug-cc-pwCVnZ less its highest diffuse shell for the heavier p block, with core potentials from Cu on. The d block's outer cores and the heavier p block's d shells are correlated, and other cores are frozen. On 14 small reactions of ours, the local approximation was 0.014 eV (0.6% of their mean size) from canonical CCSD(T) on average, and at most 0.04 eV (3%), and bound every complex a little too weakly.", "charges_and_bond_orders": "Charges, Wiberg's bond orders (both in intrinsic atomic orbitals) and frontier levels are ωB97M-V's in SMD. Atoms are numbered by their lines in that point's own structure, and angles are in degrees.", "free_energies": "A free energy adds to each method's energy the zero-point and thermal terms of a rigid rotor and harmonic oscillator, with Grimme's free-rotor entropy for soft modes, at 1 mol/L. Each state is the lowest arrangement that was found for it, with no symmetry number or entropy of conformers, so values are for one bond. Changes of conformer and of hydrogen bonds, the moves of protons away from an intermediate's centre or within the reactants' and products' complexes, and a metal's uptake of water are all taken to be fast.", "barriers_and_rates": "The barrier is the largest rise in free energy along the path, from the separate reactants, their complex, or any intermediate that is reached before that rise's top. B3LYP-D4, with estimated thermal terms, judges which minima off the path are so reached. But where such a minimum seemed deep enough to raise the barrier, and its way in lay within about 30 kJ/mol of that top, ωB97M-V at 25 °C settles it for all methods. Every method's barrier is along the path that is lowest by ωB97M-V, which needn't be its own lowest. Rates are Eyring's, with no tunnelling or recrossing. The continuum is that of pure water at 25 °C at every temperature, which is a rough stand-in for a hot or concentrated bath, and its own entropy is counted in the energy. Bringing molecules together costs a gas's entropy here, so a barrier from the separate reactants probably grows too fast with temperature, by roughly 15 kJ/mol in 100 K, and these rates give no reliable activation energy."}, "known_errors": "These calculations missed their check against measurements, in every method. On 31 measured rates of molecules in water, ωB97M-V's barriers are 13 kJ/mol (17%) off on average, which is over a hundredfold in rate. It orders 49 of 53 clearly different pairs of molecules' rates rightly, but its differences are about as far off as the measured ones are large. Against 19 etch rates of Si, Ge and their compounds, each taken as one site's barrier, it's 27 kJ/mol (30%) off, and orders only 16 of 21 clear pairs rightly, so it doesn't predict selectivities. Its 22 activation energies are 30 kJ/mol (51%) too low on average. No molecule tested an oxidation, fluoride's attack on Si, or any bond of Si or Ge but Si–O, and nothing tested HfO₂, ZrO₂, a low-k film or any III–V compound but AlN. For Si–N bonds, ωB97M-V's barriers are 38 kJ/mol (40%) too low on average against six etch rates of silicon nitride, and they wrongly make it faster than silica in dilute HF. In our own tests, three new searches in place of the one, with an earlier and less thorough way of following them up, moved 102 barriers by 4 kJ/mol (6%) on average, 13 of them by over 10, and by at most 26. Converging and vibrating the structures again in a triple-zeta basis on every atom moved 21 smaller cases' barriers by 1.2 kJ/mol (1.4%) on average, and by at most 4. The forces leave out the grid's response. Adding it, on a finer grid, moved 34 structures' free energies by 0.3 kJ/mol on average (0.4% of a typical barrier), and by at most 3.", "separate_reactants": {"about": "The zero of every level is the cluster alone at 1 mol/L, and the etchant together with its waters at 1 mol/L, each in the continuum. That leaves out the coming together of HF and H₃PO₄ from a dilute bath, whose free energy is +3 kJ/mol by ωB97M-V at 1 mol/L, from three waters round each.", "cluster": {"centre": "Si2", "centre's_charge": 1.84, "centre's_neighbours": [{"atoms": "Si2–N5", "group": "N(Si)(Si), which leaves", "length_ang": 1.724, "bond_order": 0.73, "charge": -1.34, "hydrogen_bonds_accepted": 0}, {"atoms": "Si2–N1", "group": "NH₂", "length_ang": 1.697, "bond_order": 0.83, "charge": -1.05, "hydrogen_bonds_accepted": 0, "angle_from_the_leaving_atom": 110}, {"atoms": "Si2–O3", "group": "OH", "length_ang": 1.65, "bond_order": 0.74, "charge": -0.91, "hydrogen_bonds_accepted": 0, "angle_from_the_leaving_atom": 115}, {"atoms": "Si2–O4", "group": "OH", "length_ang": 1.653, "bond_order": 0.73, "charge": -0.9, "hydrogen_bonds_accepted": 0, "angle_from_the_leaving_atom": 102}], "highest_filled_eV": -9.826, "lowest_empty_eV": 0.737}, "etchant_with_its_waters": {"molecules": "H₃PO₄ + HF + 3 H₂O", "highest_filled_eV": -11.449}}, "mechanism": "associative: the centre takes a new group, and the bond breaks afterwards", "lowest_path_found": [{"point": "the reactants' complex", "molecules": "Si₃H₁₁N₂O₂⁺ + H₃PO₄ + F⁻ + 3 H₂O", "free_energy_at_25_C_kJ_per_mol": {"ωB97M-V": -11.3, "PBE0-D3(BJ)": -23.8, "r²SCAN-D4": -25.3, "LC-ωPBE-D3(BJ)": -17.4, "ωB97M-V in C-PCM": -10.0}, "energy_without_thermal_terms_by_ωB97M-V_kJ_per_mol": -84.7, "centre": "Si2", "centre's_charge": 1.87, "centre's_neighbours": [{"atoms": "Si2–N5", "group": "N(Si)(Si), which leaves", "length_ang": 1.698, "bond_order": 0.8, "charge": -1.34, "hydrogen_bonds_accepted": 0}, {"atoms": "Si2–N1", "group": "NH₃", "length_ang": 1.847, "bond_order": 0.52, "charge": -0.8, "hydrogen_bonds_accepted": 0, "angle_from_the_leaving_atom": 108}, {"atoms": "Si2–O3", "group": "OH", "length_ang": 1.605, "bond_order": 0.84, "charge": -0.93, "hydrogen_bonds_accepted": 0, "angle_from_the_leaving_atom": 112}, {"atoms": "Si2–O4", "group": "OH", "length_ang": 1.613, "bond_order": 0.82, "charge": -0.92, "hydrogen_bonds_accepted": 0, "angle_from_the_leaving_atom": 109}]}, {"point": "saddle 1", "what": "Between the two ends of its descents, Si2–F8 forms and H28 moves from F8 to O13.", "unstable_mode_per_cm": "173i", "that_mode_mostly_changes": ["Si2–F8", "F8–H28", "O13–H28"], "free_energy_at_25_C_kJ_per_mol": {"ωB97M-V": 0.3, "PBE0-D3(BJ)": -0.7, "r²SCAN-D4": -8.1, "LC-ωPBE-D3(BJ)": -2.4, "ωB97M-V in C-PCM": 8.3}, "energy_without_thermal_terms_by_ωB97M-V_kJ_per_mol": -69.1, "centre": "Si2", "centre's_charge": 1.85, "centre's_neighbours": [{"atoms": "Si2–N5", "group": "N(Si)(Si), which leaves", "length_ang": 1.708, "bond_order": 0.77, "charge": -1.34, "hydrogen_bonds_accepted": 0}, {"atoms": "Si2–N1", "group": "NH₃", "length_ang": 1.874, "bond_order": 0.51, "charge": -0.78, "hydrogen_bonds_accepted": 0, "angle_from_the_leaving_atom": 103}, {"atoms": "Si2–O3", "group": "OH", "length_ang": 1.633, "bond_order": 0.78, "charge": -0.9, "hydrogen_bonds_accepted": 0, "angle_from_the_leaving_atom": 118}, {"atoms": "Si2–O4", "group": "OH", "length_ang": 1.613, "bond_order": 0.82, "charge": -0.92, "hydrogen_bonds_accepted": 0, "angle_from_the_leaving_atom": 117}, {"atoms": "Si2–F8", "group": "F", "length_ang": 2.434, "bond_order": 0.13, "charge": -0.62, "hydrogen_bonds_accepted": 1, "angle_from_the_leaving_atom": 84}], "other_changing_bonds": [{"atoms": "F8–H28", "length_ang": 1.202, "bond_order": 0.34}, {"atoms": "O13–H28", "length_ang": 1.146, "bond_order": 0.48}]}, {"point": "intermediate 1", "what": "an adduct", "molecules": "Si₃H₁₁N₂O₂F + H₃PO₄ + 3 H₂O", "free_energy_at_25_C_kJ_per_mol": {"ωB97M-V": -33.7, "PBE0-D3(BJ)": -30.2, "r²SCAN-D4": -37.2, "LC-ωPBE-D3(BJ)": -33.5, "ωB97M-V in C-PCM": -23.6}, "energy_without_thermal_terms_by_ωB97M-V_kJ_per_mol": -113.5, "centre": "Si2", "centre's_charge": 1.84, "centre's_neighbours": [{"atoms": "Si2–N5", "group": "N(Si)(Si), which leaves", "length_ang": 1.747, "bond_order": 0.69, "charge": -1.34, "hydrogen_bonds_accepted": 0}, {"atoms": "Si2–N1", "group": "NH₃", "length_ang": 1.975, "bond_order": 0.42, "charge": -0.77, "hydrogen_bonds_accepted": 0, "angle_from_the_leaving_atom": 94}, {"atoms": "Si2–O3", "group": "OH", "length_ang": 1.669, "bond_order": 0.72, "charge": -0.91, "hydrogen_bonds_accepted": 0, "angle_from_the_leaving_atom": 119}, {"atoms": "Si2–O4", "group": "OH", "length_ang": 1.65, "bond_order": 0.76, "charge": -0.93, "hydrogen_bonds_accepted": 0, "angle_from_the_leaving_atom": 119}, {"atoms": "Si2–F8", "group": "F", "length_ang": 1.773, "bond_order": 0.44, "charge": -0.6, "hydrogen_bonds_accepted": 1, "angle_from_the_leaving_atom": 92}]}, {"point": "saddle 2", "what": "Between the two ends of its descents, H30 moves from O12 to N5.", "unstable_mode_per_cm": "773i", "that_mode_mostly_changes": ["N5–H30", "O12–H30"], "free_energy_at_25_C_kJ_per_mol": {"ωB97M-V": -16.4, "PBE0-D3(BJ)": -20.2, "r²SCAN-D4": -31.2, "LC-ωPBE-D3(BJ)": -21.0, "ωB97M-V in C-PCM": -16.2}, "energy_without_thermal_terms_by_ωB97M-V_kJ_per_mol": -92.7, "centre": "Si2", "centre's_charge": 1.86, "centre's_neighbours": [{"atoms": "Si2–N5", "group": "N(Si)(Si), which leaves", "length_ang": 1.872, "bond_order": 0.56, "charge": -1.24, "hydrogen_bonds_accepted": 1}, {"atoms": "Si2–N1", "group": "NH₃", "length_ang": 1.985, "bond_order": 0.44, "charge": -0.76, "hydrogen_bonds_accepted": 0, "angle_from_the_leaving_atom": 176}, {"atoms": "Si2–O3", "group": "OH", "length_ang": 1.651, "bond_order": 0.74, "charge": -0.9, "hydrogen_bonds_accepted": 1, "angle_from_the_leaving_atom": 98}, {"atoms": "Si2–O4", "group": "OH", "length_ang": 1.658, "bond_order": 0.72, "charge": -0.89, "hydrogen_bonds_accepted": 0, "angle_from_the_leaving_atom": 90}, {"atoms": "Si2–F8", "group": "F", "length_ang": 1.648, "bond_order": 0.57, "charge": -0.59, "hydrogen_bonds_accepted": 0, "angle_from_the_leaving_atom": 92}], "other_changing_bonds": [{"atoms": "N5–H30", "length_ang": 1.378, "bond_order": 0.34}, {"atoms": "O12–H30", "length_ang": 1.153, "bond_order": 0.48}]}, {"point": "intermediate 2", "what": "an adduct", "molecules": "Si₃H₁₂N₂O₂F⁺ + H₂PO₄⁻ + 3 H₂O", "free_energy_at_25_C_kJ_per_mol": {"ωB97M-V": -22.2, "PBE0-D3(BJ)": -22.7, "r²SCAN-D4": -30.0, "LC-ωPBE-D3(BJ)": -23.7, "ωB97M-V in C-PCM": -13.4}, "energy_without_thermal_terms_by_ωB97M-V_kJ_per_mol": -114.4, "centre": "Si2", "centre's_charge": 1.89, "centre's_neighbours": [{"atoms": "Si2–N5", "group": "NH(Si)(Si), which leaves", "length_ang": 1.975, "bond_order": 0.45, "charge": -1.1, "hydrogen_bonds_accepted": 0}, {"atoms": "Si2–N1", "group": "NH₃", "length_ang": 1.946, "bond_order": 0.46, "charge": -0.76, "hydrogen_bonds_accepted": 0, "angle_from_the_leaving_atom": 173}, {"atoms": "Si2–O3", "group": "OH", "length_ang": 1.637, "bond_order": 0.75, "charge": -0.93, "hydrogen_bonds_accepted": 0, "angle_from_the_leaving_atom": 94}, {"atoms": "Si2–O4", "group": "OH", "length_ang": 1.644, "bond_order": 0.74, "charge": -0.89, "hydrogen_bonds_accepted": 1, "angle_from_the_leaving_atom": 90}, {"atoms": "Si2–F8", "group": "F", "length_ang": 1.637, "bond_order": 0.59, "charge": -0.58, "hydrogen_bonds_accepted": 0, "angle_from_the_leaving_atom": 87}]}, {"point": "saddle 3", "what": "Between the two ends of its descents, Si2–N5 breaks.", "unstable_mode_per_cm": "142i", "that_mode_mostly_changes": ["Si2–N5"], "free_energy_at_25_C_kJ_per_mol": {"ωB97M-V": -5.9, "PBE0-D3(BJ)": -5.7, "r²SCAN-D4": -16.5, "LC-ωPBE-D3(BJ)": -2.7, "ωB97M-V in C-PCM": 5.2}, "energy_without_thermal_terms_by_ωB97M-V_kJ_per_mol": -94.0, "centre": "Si2", "centre's_charge": 1.94, "centre's_neighbours": [{"atoms": "Si2–N5", "group": "NH(Si)(Si), which leaves", "length_ang": 2.477, "bond_order": 0.2, "charge": -1.15, "hydrogen_bonds_accepted": 0}, {"atoms": "Si2–N1", "group": "NH₃", "length_ang": 1.879, "bond_order": 0.51, "charge": -0.78, "hydrogen_bonds_accepted": 0, "angle_from_the_leaving_atom": 172}, {"atoms": "Si2–O3", "group": "OH", "length_ang": 1.607, "bond_order": 0.82, "charge": -0.92, "hydrogen_bonds_accepted": 0, "angle_from_the_leaving_atom": 86}, {"atoms": "Si2–O4", "group": "OH", "length_ang": 1.615, "bond_order": 0.8, "charge": -0.9, "hydrogen_bonds_accepted": 1, "angle_from_the_leaving_atom": 84}, {"atoms": "Si2–F8", "group": "F", "length_ang": 1.607, "bond_order": 0.63, "charge": -0.57, "hydrogen_bonds_accepted": 0, "angle_from_the_leaving_atom": 80}]}, {"point": "the products' complex", "molecules": "SiH₆NO₃F + H₃PO₄ + Si₂H₇N + 2 H₂O", "free_energy_at_25_C_kJ_per_mol": {"ωB97M-V": -65.8, "PBE0-D3(BJ)": -62.9, "r²SCAN-D4": -73.0, "LC-ωPBE-D3(BJ)": -64.9, "ωB97M-V in C-PCM": -55.1}, "energy_without_thermal_terms_by_ωB97M-V_kJ_per_mol": -142.4, "centre": "Si2", "centre's_charge": 1.91, "centre's_neighbours": [{"atoms": "Si2–N5", "group": "NH(Si)(Si), which leaves", "length_ang": 5.373, "bond_order": 0, "charge": -1.17, "hydrogen_bonds_accepted": 1}, {"atoms": "Si2–N1", "group": "NH₃", "length_ang": 1.947, "bond_order": 0.43, "charge": -0.77, "hydrogen_bonds_accepted": 0}, {"atoms": "Si2–O3", "group": "OH", "length_ang": 1.667, "bond_order": 0.72, "charge": -0.92, "hydrogen_bonds_accepted": 0}, {"atoms": "Si2–O4", "group": "OH", "length_ang": 1.68, "bond_order": 0.68, "charge": -0.89, "hydrogen_bonds_accepted": 1}, {"atoms": "Si2–F8", "group": "F", "length_ang": 1.705, "bond_order": 0.52, "charge": -0.64, "hydrogen_bonds_accepted": 0}, {"atoms": "Si2–O16", "group": "OH", "length_ang": 1.672, "bond_order": 0.68, "charge": -0.88, "hydrogen_bonds_accepted": 1}], "imaginary_modes_counted_as_real_per_cm": ["76i"]}], "net_reaction": {"about": "That bond's reaction with the neutral reagent, between separate molecules in the continuum with no explicit water, each at 1 mol/L but for water, which is pure. Against eight measured equilibria, ωB97M-V's net reactions are 28 kJ/mol (109%) too favourable for the four in which HF replaces a borate's OH, and 6 (47%) off on average for the rest. Against the NBS tables (Wagman et al., J. Phys. Chem. Ref. Data 11, Suppl. 2, 1982), ωB97M-V in SMD hydrates a lone HF 14 kJ/mol (43%) too weakly, and a water 4 kJ/mol (16%) too strongly, which by itself makes the side with HF too high.", "smiles": "F + N[Si](O)(O)N([SiH3])[SiH3] >> N[Si](O)(O)F + [SiH3]N[SiH3]", "free_energy_at_25_C_kJ_per_mol": {"ωB97M-V": -78.3, "PBE0-D3(BJ)": -74.3, "r²SCAN-D4": -83.7, "LC-ωPBE-D3(BJ)": -72.1, "CCSD(T)": -78.2, "ωB97M-V in C-PCM": -78.0}, "energy_without_thermal_terms_by_ωB97M-V_kJ_per_mol": -65.5}, "other_saddles_or_held_points": {"about": "These are the structures' own B3LYP-D4 energies, with no thermal terms, above the reactants' complex. None is on the paths above.", "list": [{"between": ["intermediate 2", "an adduct"], "is_a_saddle": true, "energy_kJ_per_mol": 37.0, "changing_bonds_ang": ["O–H 1.30", "O–H 1.14", "O–H 1.13", "O–H 1.29"]}]}, "starts_in_the_search": 10581, "series": ["Si–N(SiH₃)₂, with NH₂ or OH on the centre, in which what changes is the number of OH groups on the centre", "Si(NH₂)(OH)₂–N(SiH₃)₂ with each etchant"], "structures_ang": {"the separate cluster": ["N -1.350 0.827 1.599", "Si -0.063 -0.157 1.097", "O -0.504 -1.651 1.643", "O 1.455 0.200 1.646", "N 0.132 -0.035 -0.611", "Si -1.292 -0.124 -1.620", "Si 1.706 0.233 -1.321", "H -1.839 0.652 2.474", "H -1.383 1.812 1.344", "H 0.151 -2.362 1.593", "H 1.636 0.141 2.595", "H -2.321 -0.958 -0.956", "H -0.936 -0.737 -2.922", "H -1.872 1.218 -1.885", "H 1.525 0.271 -2.794", "H 2.655 -0.857 -0.986", "H 2.299 1.524 -0.896"], "the reactants' complex": ["N 0.449 1.339 0.743", "Si -0.396 1.824 -0.826", "O -1.787 1.025 -0.800", "O 0.679 1.471 -1.975", "N -0.637 3.505 -0.807", "Si -1.934 4.209 0.145", "Si 0.387 4.551 -1.782", "F -1.982 -1.432 -0.340", "O 1.628 -0.974 -2.162", "P 1.333 -2.001 -1.126", "O 2.352 -3.187 -1.213", "O 1.445 -1.335 0.306", "O -0.074 -2.668 -1.216", "O 1.943 -4.866 0.717", "O -1.887 -2.320 2.136", "O 0.710 -2.897 2.223", "H -0.168 1.388 1.565", "H 0.806 0.362 0.689", "H -1.865 0.031 -0.610", "H 1.052 0.546 -2.076", "H -3.126 4.498 -0.690", "H -1.461 5.472 0.755", "H -2.303 3.246 1.209", "H 1.810 4.407 -1.395", "H 0.244 4.257 -3.227", "H -0.062 5.940 -1.526", "H -1.987 -1.984 1.207", "H -0.893 -2.122 -0.856", "H 2.217 -3.904 -0.498", "H 1.186 -1.930 1.095", "H 1.262 1.934 0.948", "H 1.335 -5.582 0.477", "H 1.438 -4.289 1.338", "H -2.491 -3.075 2.203", "H -0.279 -2.745 2.263", "H 1.058 -2.696 3.106"], "saddle 1": ["N -0.719 4.295 -0.817", "Si -1.024 2.453 -0.980", "O -2.596 2.647 -1.379", "O 0.047 2.168 -2.153", "N -0.662 1.857 0.578", "Si -1.802 0.884 1.492", "Si 0.887 2.139 1.351", "F -1.839 0.191 -1.363", "O 1.506 -0.004 -2.213", "P 1.211 -1.199 -1.370", "O 1.981 -2.456 -1.919", "O 1.713 -0.936 0.103", "O -0.293 -1.576 -1.319", "O 2.393 -4.362 -0.203", "O -1.287 -3.339 0.595", "O 1.106 -2.911 1.742", "H -1.246 4.716 -0.041", "H 0.267 4.545 -0.675", "H -3.056 1.815 -1.576", "H 0.569 1.312 -2.183", "H -1.680 1.302 2.914", "H -1.490 -0.560 1.431", "H -3.186 1.135 1.041", "H 1.947 2.244 0.324", "H 0.861 3.410 2.122", "H 1.160 1.029 2.290", "H -1.005 -2.737 -0.131", "H -1.048 -0.714 -1.336", "H 2.148 -3.216 -1.262", "H 1.482 -1.641 0.784", "H -1.011 4.793 -1.668", "H 3.340 -4.496 -0.042", "H 2.039 -3.962 0.626", "H -2.027 -2.879 1.021", "H 0.161 -3.111 1.506", "H 1.153 -2.835 2.707"], "intermediate 1": ["N -0.478 4.090 -0.703", "Si -1.031 2.218 -1.005", "O -2.510 2.884 -1.399", "O 0.214 2.123 -2.085", "N -0.743 1.744 0.652", "Si -1.938 0.776 1.470", "Si 0.737 2.044 1.513", "F -1.660 0.614 -1.421", "O 1.277 -0.334 -2.719", "P 1.086 -1.345 -1.651", "O 1.733 -2.722 -1.987", "O 1.657 -0.822 -0.287", "O -0.450 -1.691 -1.418", "O 2.463 -4.185 -0.018", "O -1.124 -3.397 0.769", "O 1.211 -2.447 1.702", "H -0.995 4.533 0.063", "H 0.520 4.213 -0.508", "H -3.180 2.241 -1.670", "H 0.503 1.233 -2.390", "H -1.806 1.035 2.928", "H -1.766 -0.681 1.262", "H -3.303 1.159 1.039", "H 1.824 2.355 0.555", "H 0.611 3.196 2.447", "H 1.101 0.853 2.319", "H -1.016 -2.853 -0.039", "H -1.011 -0.869 -1.383", "H 2.039 -3.318 -1.204", "H 1.477 -1.394 0.530", "H -0.668 4.649 -1.541", "H 3.429 -4.238 0.056", "H 2.165 -3.656 0.759", "H -1.926 -3.052 1.191", "H 0.293 -2.794 1.546", "H 1.262 -2.164 2.628"], "saddle 2": ["N -0.639 -2.544 -2.803", "Si 0.493 -1.691 -1.414", "O -0.915 -1.056 -0.832", "O 1.386 -0.935 -2.588", "N 1.644 -1.004 -0.108", "Si 1.460 -1.679 1.525", "Si 3.348 -0.909 -0.611", "F 0.856 -3.240 -0.983", "O 0.201 2.887 1.871", "P -0.160 1.876 0.734", "O -0.924 0.666 1.206", "O 1.171 1.477 0.066", "O -1.008 2.735 -0.286", "O -1.767 3.501 3.414", "O -2.987 1.126 2.927", "O -1.981 1.174 -2.169", "H -1.356 -3.136 -2.370", "H -0.113 -3.148 -3.443", "H -0.920 -0.503 -0.007", "H 1.201 -1.075 -3.527", "H 2.392 -2.817 1.711", "H 0.074 -2.151 1.722", "H 1.789 -0.630 2.517", "H 3.771 -2.115 -1.357", "H 3.609 0.317 -1.390", "H 4.144 -0.838 0.643", "H -2.319 2.680 3.321", "H -0.578 3.179 2.471", "H -1.142 -1.863 -3.382", "H 1.363 0.342 -0.007", "H -2.315 4.223 3.068", "H -1.518 1.297 -3.013", "H -2.263 0.862 2.305", "H -2.935 0.497 3.662", "H -1.398 2.189 -1.043", "H -1.664 0.306 -1.829"], "intermediate 2": ["N 0.998 -3.001 0.588", "Si 0.170 -1.589 -0.466", "O -1.227 -1.755 0.371", "O 1.324 -0.500 -0.038", "N -0.592 -0.284 -1.738", "Si -2.299 -0.667 -2.209", "Si 0.453 0.054 -3.177", "F 0.388 -2.575 -1.753", "O -0.892 2.099 -0.296", "P 0.340 2.962 -0.090", "O 0.545 3.232 1.475", "O 0.402 4.281 -0.782", "O 1.618 2.104 -0.549", "O 0.206 1.090 3.080", "O -1.946 0.523 1.541", "O 2.190 -0.678 2.431", "H 1.940 -3.244 0.263", "H 1.086 -2.745 1.577", "H -1.612 -0.941 0.801", "H 1.770 -0.607 0.855", "H -2.572 0.097 -3.449", "H -3.198 -0.222 -1.131", "H -2.401 -2.114 -2.474", "H 0.203 1.453 -3.581", "H 1.866 -0.159 -2.821", "H 0.027 -0.879 -4.241", "H -0.666 0.618 -1.197", "H 0.445 2.438 2.070", "H 0.445 -3.864 0.557", "H 1.548 1.135 -0.328", "H -0.657 0.801 2.687", "H 0.019 1.323 4.002", "H -1.639 1.198 0.869", "H -2.866 0.738 1.755", "H 3.058 -0.288 2.617", "H 1.527 -0.033 2.781"], "saddle 3": ["N 0.997 -3.152 0.711", "Si 0.238 -1.765 -0.304", "O -1.224 -1.787 0.364", "O 1.312 -0.599 0.005", "N -0.698 -0.125 -1.907", "Si -2.347 -0.604 -2.313", "Si 0.430 0.137 -3.237", "F 0.408 -2.576 -1.680", "O -0.935 2.205 -0.192", "P 0.363 2.968 -0.030", "O 0.660 3.197 1.528", "O 0.500 4.289 -0.707", "O 1.561 2.033 -0.559", "O 0.184 1.077 3.124", "O -1.900 0.458 1.506", "O 2.280 -0.484 2.378", "H 1.942 -3.408 0.399", "H 1.074 -2.909 1.707", "H -1.577 -0.944 0.791", "H 1.770 -0.586 0.919", "H -2.798 0.093 -3.546", "H -3.243 -0.234 -1.199", "H -2.394 -2.061 -2.567", "H 0.317 1.523 -3.750", "H 1.824 -0.116 -2.816", "H 0.056 -0.813 -4.312", "H -0.742 0.711 -1.289", "H 0.494 2.415 2.124", "H 0.433 -4.011 0.669", "H 1.461 1.072 -0.336", "H -0.656 0.770 2.699", "H -0.035 1.288 4.044", "H -1.600 1.173 0.865", "H -2.828 0.639 1.714", "H 3.098 0.034 2.430", "H 1.574 0.092 2.767"], "the products' complex": ["N -2.943 -1.149 0.575", "Si -1.777 -0.692 2.065", "O -2.973 -1.308 3.049", "O -1.860 0.897 1.527", "N 1.729 1.616 -1.289", "Si 2.183 3.093 -2.089", "Si 2.297 1.074 0.268", "F -0.778 -0.276 3.383", "O -1.500 -0.577 -2.163", "P -0.246 -1.500 -2.265", "O -0.582 -2.862 -2.733", "O 0.525 -1.430 -0.898", "O 0.724 -0.698 -3.246", "O 1.731 -2.191 2.621", "O -1.175 1.644 -1.026", "O -0.636 -1.713 1.393", "H -3.831 -0.641 0.621", "H -3.176 -2.146 0.581", "H -2.775 -1.260 3.995", "H -1.384 1.523 2.093", "H 1.245 3.327 -3.213", "H 2.091 4.201 -1.108", "H 3.567 3.069 -2.635", "H 3.054 2.204 0.863", "H 1.176 0.733 1.171", "H 3.193 -0.102 0.150", "H 2.396 -2.206 1.914", "H -0.003 -1.573 -0.042", "H -0.197 1.761 -1.030", "H -2.536 -0.951 -0.347", "H 2.017 -1.471 3.206", "H -1.359 0.366 -1.726", "H 1.505 -1.192 -3.551", "H -1.414 1.426 -0.092", "H 1.514 0.853 -1.940", "H 0.195 -1.847 1.919"]}, "run_times": ["search by a learned potential (OrbMol-v2) plus a model of solvation (36 atoms): 1,218 s on 32 vCPUs (AMD EPYC).", "convergence of saddles, with the descents to their ends, by B3LYP-D4 in C-PCM water, in PySCF, 5 runs (36 atoms): 861 to 2,131 s each on 16 vCPUs (AMD EPYC).", "relaxation of the lowest candidates by B3LYP-D4 in C-PCM water, in PySCF, 5 runs (36 atoms): 253 to 1,647 s each on 16 vCPUs (AMD EPYC, Intel Xeon).", "vibrations by B3LYP-D4 in C-PCM water, in PySCF, 14 runs (36 atoms): 884 to 1,570 s each on 32 vCPUs (AMD EPYC, Intel Xeon).", "def2-TZVPD single points in PySCF, in four functionals in SMD water, and in ωB97M-V also in C-PCM and a vacuum, 9 runs (36 atoms): 1,100 to 1,933 s each on 8 vCPUs (AMD EPYC, Intel Xeon).", "search by a learned potential (OrbMol-v2) plus a model of solvation, 3 runs (17 to 19 atoms): 234 to 689 s each on 16 vCPUs (AMD EPYC, Intel Xeon).", "relaxation of the lowest candidates by B3LYP-D4 in C-PCM water, in PySCF, 3 runs (17 to 19 atoms): 175 to 320 s each on 8 vCPUs (AMD EPYC, Intel Xeon).", "vibrations by B3LYP-D4 in C-PCM water, in PySCF, 3 runs (17 to 19 atoms): 204 to 307 s each on 16 vCPUs (AMD EPYC, Intel Xeon).", "def2-TZVPD single points in PySCF, in four functionals in SMD water, and in ωB97M-V also in C-PCM and a vacuum, 6 runs (2 to 19 atoms): 11 to 429 s each on 4 vCPUs (AMD EPYC).", "search by a learned potential (OrbMol-v2) plus a model of solvation, 3 runs (2 to 10 atoms): 11 to 216 s each on 4 vCPUs (AMD EPYC).", "relaxation of the lowest candidates by B3LYP-D4 in C-PCM water, in PySCF, 3 runs (2 to 10 atoms): 12 to 110 s each on 4 vCPUs (AMD EPYC).", "vibrations by B3LYP-D4 in C-PCM water, in PySCF, 3 runs (2 to 10 atoms): 7 to 91 s each on 4 vCPUs (AMD EPYC)."]}